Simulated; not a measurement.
{"conductor": "Ru (hcp)", "grain_boundary": "asymmetric 53° boundary (12 -10 -2 3)/(-4 -6 10 13)", "guest": "C", "series": ["One C atom in each repeat of the asymmetric 53° boundary (12 -10 -2 3)/(-4 -6 10 13) of Ru (hcp)"], "method_of_the_energies": "Plane-wave PAW DFT in our DFT code, at 0 K, without vibrations or spin–orbit coupling. The periodic cell has 288 atoms, and two boundaries about 15 Å apart, which an inversion makes alike. r²SCAN relaxed its atoms (to 0.015 eV/Å, on a coarser mesh, and without the program's test for saddles) and its third vector. The energies are single points on a mesh of 16 k-points in the whole zone, in a single layer along the normal, with a Gaussian smearing of 0.15 eV extrapolated to none, and with the search for lower electronic states on. Those in PBEsol and RPBE are on r²SCAN's structures, scaled evenly to each method's own bulk volume. The plane waves fade out smoothly around 540 eV in r²SCAN, 510 eV in PBEsol and 510 eV in RPBE. The segregation energy is the cost of moving the guest to the boundary from the perfect crystal, so a negative one favours the boundary. In the perfect crystal the guest has the lowest of 3 forms that r²SCAN relaxed, in holes that a learned potential proposed or in an atom's place. That cell is fixed, and has 144 sites and 66 k-points. Any of the host's atoms that are gained or lost count at the bulk's energy. The clean boundary has the same cutoffs and k-points.", "method_of_the_resistance": "Landauer transmission at zero bias between two semi-infinite perfect crystals, from plane-wave PAW DFT in our DFT code, in r²SCAN, PBEsol and LAK (the meta-GGA of Lebeda, Aschebrock and Kümmel), all on one structure. The junction's potential comes from a slab of 432 atoms, with about 15 Å or more of each crystal, k-points that span 38 Å or more, a Gaussian smearing of 0.1 eV and no search for lower electronic states. Each crystal's potential comes from a bulk run of its own. The plane waves fade out smoothly around 540 eV in r²SCAN, 510 eV in PBEsol and 570 eV in LAK. The conductance per area, G, is averaged over the electrons' energies at 300 K, with the atoms at rest, and is summed over 42 inequivalent k-points in r²SCAN, on a fixed mesh of 10×8. With G₁ and G₂ the perfect crystals' ballistic conductances, the specific resistance is 1/G − (1/G₁ + 1/G₂)/2, a formula that takes the arriving electrons' directions to be randomised. 1 fΩ m² is 10⁻¹⁵ Ω m². The junction is one boundary of the periodic cell, cut midway to the next on each side, and not relaxed again. The program's second, refined self-consistent run was left out.", "structure_found_by": "The clean boundary is the lowest that r²SCAN relaxed after a search on learned potentials. The learned potential PET-MAD relaxed one C atom in each of 181 of the boundary's holes, which gave 123 unlike sites that lie within 4 Å of its plane and beside a disturbed atom. This series takes that potential's three lowest, and others spread evenly over its ranks. This one was number 10 from the lowest, and r²SCAN relaxed it, with no annealing. The guests repeat with the cell.", "tests": "For three lone O and C atoms at such boundaries in Ru and Cu, finer meshes at the boundary changed the segregation energy by at most 0.025 eV (2.5%). A finer sum over k-points, with 15 Å of each crystal in place of 11, changed the added resistance by at most 3% of itself. Thicker grains weren't tested with a guest. Without one, grains about 1.7 times as thick changed the resistance by 7% in MoSi2, by 4% in Cu and by under 2% in seven other conductors. On 15 ordered grain boundaries in 11 conductors, 25 Å of each crystal in the slab changed the resistance by at most 0.5%. As a second code, SIESTA with TBtrans repeated 21 of our smaller general boundaries and faults in PBEsol, on the same structures and by the same formula. Of those, 9 had guests, and all were drawn at random. Our DFT code's whole resistance differed from SIESTA's by a median 0.9%, and by at most 19%.", "lab_check": "We found no usable measurement of what a known amount of an impurity adds to a boundary's resistance. On elemental metals' clean boundaries this method missed its lab check, as in earlier studies, since real polycrystals resisted up to several times as much. These energies haven't been compared with measurements.", "geometry": {"chosen": "At random, from the boundaries with unlike planes on the two sides that fit a small periodic cell, are turned by over 15° and lie over 10° from a symmetric one. It stands for a general boundary, but isn't a draw from a real film's.", "lower grain": {"plane": "(12 -10 -2 3)", "along_x": "[-1 -4 5 -6]"}, "upper grain": {"plane": "(-4 -6 10 13)", "along_x": "[-1 -4 5 -6]"}, "disorientation_deg": 53, "that_smallest_equivalent_rotation's_axis_from_the_boundary's_normal_deg": 54, "largest_strain_of_either_grain_in_the_plane_percent": 0.12, "r²SCAN_lattice_constants_A": [2.704, 2.704, 4.262]}, "doubts": ["Some of these results are doubtful; see the notes after them."], "guests_per_nm2": 0.77, "segregation_energy_eV": {"r²SCAN": -1.56, "PBEsol": -1.64, "RPBE": -1.35}, "resistance": {"r²SCAN": {"specific_resistance_fOhm_m2": 0.781, "conductance_per_fOhm_m2": 0.7081, "perfect_crystal's_ballistic_conductance_per_fOhm_m2": {"lower grain": 1.47, "upper grain": 1.73}, "percent_of_channels_reflected": {"lower grain": 51.7, "upper grain": 59.0}, "percent_that_must_reflect_for_want_of_a_channel_at_the_same_wavevector_of_this_cell": {"lower grain": 0.0, "upper grain": 15.0}, "change_in_the_resistance_on_every_other_k_point_percent": 0.9}, "PBEsol": {"specific_resistance_fOhm_m2": 0.783, "conductance_per_fOhm_m2": 0.706, "perfect_crystal's_ballistic_conductance_per_fOhm_m2": {"lower grain": 1.46, "upper grain": 1.72}, "percent_of_channels_reflected": {"lower grain": 51.6, "upper grain": 58.9}, "percent_that_must_reflect_for_want_of_a_channel_at_the_same_wavevector_of_this_cell": {"lower grain": 0.0, "upper grain": 15.0}, "change_in_the_resistance_on_every_other_k_point_percent": 0.7}, "LAK": {"specific_resistance_fOhm_m2": 0.789, "conductance_per_fOhm_m2": 0.7047, "perfect_crystal's_ballistic_conductance_per_fOhm_m2": {"lower grain": 1.47, "upper grain": 1.73}, "percent_of_channels_reflected": {"lower grain": 52.0, "upper grain": 59.2}, "percent_that_must_reflect_for_want_of_a_channel_at_the_same_wavevector_of_this_cell": {"lower grain": 0.0, "upper grain": 15.0}, "change_in_the_resistance_on_every_other_k_point_percent": 1.0}}, "its_range_across_methods_as_percent_of_their_mean": 1.0, "resistivity_that_one_such_boundary_across_a_line_every_10_nm_would_add_uOhm_cm": {"r²SCAN": 7.81, "PBEsol": 7.83, "LAK": 7.89}, "the_clean_boundary": {"r²SCAN_energy_J_m2": 2.04, "specific_resistance_fOhm_m2": {"r²SCAN": 0.787, "PBEsol": 0.787, "LAK": 0.795}}, "added_resistance": {"fOhm_m2": {"r²SCAN": -0.005, "PBEsol": -0.005, "LAK": -0.006}, "as_percent_of_the_clean": {"r²SCAN": -0.7, "PBEsol": -0.6, "LAK": -0.7}, "agreement": "It's within our margin of 1.5% in every method.", "fOhm_m2_on_every_other_k_point": {"r²SCAN": -0.004, "PBEsol": -0.003, "LAK": -0.004}}, "the_boundary": {"about": "In r²SCAN, against the perfect crystal with as many atoms. An atom is disturbed if its dozen or so nearest neighbours lie, as a root mean square, over 0.26 Å from their places on either side. Those counts, the distances and the holes are of the host's atoms alone. A guest's neighbours reach to 1.25 times its shortest bond to another element, allowing for the atoms' sizes.", "guests": [{"height_over_the_boundary's_plane_A": -0.1, "neighbours_A": [["Ru", 2.05], ["Ru", 2.08], ["Ru", 2.1], ["Ru", 2.19], ["Ru", 2.28], ["Ru", 2.34], ["Ru", 2.46]], "Voronoi_volume_A3": 10.0, "Bader_charge_e": -0.85}], "the_guest_in_the_bulk": {"sort": "an added atom", "neighbours_A": [["Ru", 2.0], ["Ru", 2.0], ["Ru", 2.0], ["Ru", 2.0], ["Ru", 2.0], ["Ru", 2.0]], "Voronoi_volume_A3": 8.0, "Bader_charge_e": -0.9}, "farthest_that_a_host_atom_moved_A": 0.1, "with_the_guests": {"repeat's_area_A2": 129.8, "excess_volume_A3_per_A2": 0.27, "disturbed_atoms_per_nm2": 33.9, "thickness_of_their_layer_A": 5.7, "change_in_pairs_within_3.24_A_per_nm2": {"Ru–Ru": -15.4}, "shortest_distances_A": {"Ru–Ru": {"here": 2.32, "in_the_bulk": 2.64}}, "roomiest_hole's_distance_to_its_atoms_A": {"here": 2.17, "in_the_bulk": 1.89}}, "clean": {"repeat's_area_A2": 129.8, "excess_volume_A3_per_A2": 0.25, "disturbed_atoms_per_nm2": 33.9, "thickness_of_their_layer_A": 5.7, "change_in_pairs_within_3.24_A_per_nm2": {"Ru–Ru": -14.6}, "shortest_distances_A": {"Ru–Ru": {"here": 2.32, "in_the_bulk": 2.64}}, "roomiest_hole's_distance_to_its_atoms_A": {"here": 2.17, "in_the_bulk": 1.89}}}, "structure": {"repeat_in_the_plane_A": [[11.129, 0.0, 0.0], [1.6223, 11.665, 0.0]], "lower_crystal": {"fills_the_heights_below_A": 0.0, "vectors_A": [[11.129, 0.0, 0.0], [1.6223, 11.665, 0.0], [-1.6306, -4.7782, 0.208]], "atoms_A": [["Ru", 2.94, 4.907, -0.087], ["Ru", 1.634, 3.527, 1.751]]}, "atoms_between_A": [["Ru", 9.81, 6.756, 0.09], ["Ru", 1.308, 0.13, 0.118], ["Ru", 8.183, 1.975, 0.271], ["Ru", 1.294, 7.018, 0.345], ["Ru", 8.172, 8.873, 0.519], ["Ru", 10.805, 2.239, 0.523], ["Ru", 6.546, 4.088, 0.679], ["Ru", 10.78, 9.122, 0.756], ["Ru", 9.159, 4.343, 0.916], ["Ru", 6.524, 10.98, 0.923], ["Ru", 4.904, 6.187, 1.133], ["Ru", 9.147, 11.232, 1.186], ["Ru", 3.268, 1.406, 1.307], ["Ru", 7.524, 6.457, 1.372], ["Ru", 5.879, 1.679, 1.569], ["Ru", 3.248, 8.322, 1.572], ["Ru", 1.654, 3.531, 1.736], ["Ru", 5.869, 8.577, 1.78], ["Ru", 1.612, 10.414, 1.967], ["Ru", 4.286, 3.762, 1.98], ["Ru", 11.127, 5.643, 2.171], ["Ru", 4.234, 10.678, 2.239], ["Ru", 9.503, 0.839, 2.351], ["Ru", 2.618, 5.904, 2.435], ["Ru", 0.993, 1.119, 2.599], ["Ru", 9.502, 7.749, 2.631], ["Ru", 7.838, 2.962, 2.779], ["Ru", 12.101, 8.012, 2.856], ["Ru", 10.479, 3.246, 2.999], ["Ru", 7.842, 9.858, 3.034], ["Ru", 6.253, 5.045, 3.215], ["Ru", 10.466, 10.113, 3.28], ["Ru", 8.872, 5.285, 3.418], ["Ru", 4.569, 0.301, 3.455], ["Ru", 7.158, 0.558, 3.627], ["Ru", 4.568, 7.199, 3.63], ["Ru", 2.96, 2.363, 3.803], ["Ru", 7.166, 7.49, 3.816], ["Ru", 5.579, 2.62, 4.099], ["Ru", 2.887, 9.287, 4.1], ["Ru", 1.341, 4.491, 4.251], ["Ru", 5.529, 9.544, 4.32], ["Ru", 3.986, 4.79, 4.4], ["Ru", 12.4, 11.397, 4.405], ["Ru", 10.837, 6.597, 4.668], ["Ru", 9.142, 1.861, 4.679], ["Ru", 3.851, 11.643, 4.76], ["Ru", 2.291, 6.861, 4.939], ["Ru", 0.658, 2.13, 4.997], ["Ru", 9.13, 8.782, 5.09], ["Ru", 7.55, 3.858, 5.364], ["Ru", 7.465, 10.868, 5.506], ["Ru", 11.726, 8.947, 5.536], ["Ru", 10.175, 4.188, 5.582], ["Ru", 8.483, 6.348, 5.639], ["Ru", 5.932, 6.063, 5.648], ["Ru", 10.028, 11.158, 5.678], ["Ru", 4.232, 1.241, 5.954], ["Ru", 4.239, 8.12, 6.05], ["Ru", 2.846, 3.355, 6.152], ["Ru", 6.922, 8.521, 6.509], ["Ru", 5.389, 3.538, 6.69], ["C", 11.977, 7.296, 6.731], ["Ru", 0.427, 0.474, 6.746], ["Ru", 5.041, 10.421, 6.8], ["Ru", 6.808, 1.359, 6.812], ["Ru", 3.791, 5.573, 6.837], ["Ru", 1.216, 5.261, 6.924], ["Ru", 9.334, 1.889, 7.045], ["Ru", 2.486, 9.725, 7.267], ["Ru", 10.121, 6.363, 7.416], ["Ru", 7.494, 6.019, 7.78], ["Ru", 11.21, 10.901, 7.791], ["Ru", 8.549, 10.547, 7.87], ["Ru", 1.576, 2.468, 7.883], ["Ru", 5.27, 7.264, 8.123], ["Ru", 10.47, 3.872, 8.181], ["Ru", 2.589, 7.197, 8.202], ["Ru", 7.791, 3.56, 8.291], ["Ru", 4.702, 0.263, 8.363], ["Ru", 11.461, 8.405, 8.438], ["Ru", 2.042, 0.02, 8.609], ["Ru", 8.789, 8.111, 8.792], ["Ru", 5.5, 4.815, 8.868], ["Ru", 2.889, 4.542, 9.007], ["Ru", 10.784, 1.214, 9.08], ["Ru", 6.553, 9.405, 9.101], ["Ru", 8.178, 0.961, 9.159], ["Ru", 3.95, 9.138, 9.4], ["Ru", 11.811, 5.827, 9.47], ["Ru", 5.909, 2.268, 9.492], ["Ru", 9.191, 5.528, 9.712], ["Ru", 1.697, 10.371, 9.813], ["Ru", 3.263, 2.036, 9.827], ["Ru", 10.171, 10.106, 10.041], ["Ru", 6.89, 6.82, 10.112], ["Ru", 0.981, 3.275, 10.246], ["Ru", 4.232, 6.572, 10.332], ["Ru", 7.871, 11.352, 10.399], ["Ru", 9.467, 3.001, 10.472], ["Ru", 1.956, 7.85, 10.638], ["Ru", 5.283, 11.122, 10.668], ["Ru", 7.198, 4.255, 10.861], ["Ru", 10.466, 7.579, 10.862], ["Ru", 1.338, 0.717, 11.091], ["Ru", 4.598, 3.982, 11.1], ["Ru", 8.19, 8.837, 11.239], ["Ru", 9.845, 0.428, 11.323], ["Ru", 2.305, 5.258, 11.492], ["Ru", 5.572, 8.583, 11.514], ["Ru", 7.537, 1.708, 11.626], ["Ru", 10.815, 5.01, 11.753], ["Ru", 3.312, 9.826, 11.869], ["Ru", 4.931, 1.456, 11.906], ["Ru", 11.795, 9.569, 12.134], ["Ru", 8.526, 6.27, 12.135], ["Ru", 2.641, 2.713, 12.305], ["Ru", 5.906, 6.005, 12.365], ["Ru", 9.501, 10.822, 12.519], ["Ru", 11.14, 2.459, 12.554], ["Ru", 3.612, 7.285, 12.74], ["Ru", 6.899, 10.573, 12.742], ["Ru", 8.859, 3.713, 12.93], ["Ru", 0.992, 7.02, 12.97], ["Ru", 2.985, 0.168, 13.135], ["Ru", 6.236, 3.461, 13.175], ["Ru", 9.831, 8.281, 13.341], ["Ru", 1.979, 11.567, 13.38], ["Ru", 3.941, 4.723, 13.57], ["Ru", 7.214, 8.025, 13.588], ["Ru", 9.175, 1.173, 13.765], ["Ru", 1.341, 4.459, 13.802], ["Ru", 4.929, 9.285, 13.971], ["Ru", 6.576, 0.917, 13.987], ["Ru", 10.173, 5.726, 14.196], ["Ru", 2.307, 9.027, 14.214], ["Ru", 4.285, 2.175, 14.372], ["Ru", 7.558, 5.467, 14.435], ["Ru", 11.148, 10.284, 14.59], ["Ru", 1.658, 1.914, 14.63], ["Ru", 5.251, 6.729, 14.813], ["Ru", 8.53, 10.024, 14.84], ["Ru", 10.502, 3.178, 15.009], ["Ru", 2.633, 6.473, 15.05]], "upper_crystal": {"fills_the_heights_above_A": 15.131, "vectors_A": [[11.129, 0.0, 0.0], [1.6223, 11.665, 0.0], [-5.8868, -3.5539, 0.2078]], "atoms_A": [["Ru", 3.95, 4.723, 13.555], ["Ru", 2.643, 6.472, 15.045]]}}, "notes_on_the_results": {"doubts": ["The guest moved by 0.8 Å from the potential's site, and may now be at another of this series."]}, "run_times": ["relaxations of the guest in the boundary's holes, on the learned potential PET-MAD (288 atoms): 882 s on 32 vCPUs (AMD EPYC).", "r²SCAN relaxation of the boundary with its guest, in our DFT code (288 atoms): 37 s on one H200.", "r²SCAN single points of the grains' perfect crystals, in our DFT code, 2 runs (2 atoms): 6 to 27 s each on one H200.", "r²SCAN relaxation of the clean boundary, in our DFT code (286 atoms): 12 s on one H200.", "relaxations of the guest in the perfect crystal's holes, on the learned potential PET-MAD (145 atoms): 63 s on 16 vCPUs (Intel Xeon).", "r²SCAN relaxation of the guest in the perfect crystal, in our DFT code, 3 runs (144 to 145 atoms): 190 to 307 s each on 16 vCPUs (AMD EPYC).", "r²SCAN single point of the perfect supercell, in our DFT code (144 atoms): 56 s on 16 vCPUs (AMD EPYC).", "r²SCAN single point of the guest in the perfect crystal, in our DFT code (145 atoms): 96 s on one H200.", "r²SCAN single point of the perfect supercell, in our DFT code (144 atoms): 72 s on one H200.", "PBEsol relaxation of the bulk, in our DFT code (2 atoms): 8 s on 16 vCPUs (AMD EPYC).", "PBEsol single point of the guest in the perfect crystal, in our DFT code (145 atoms): 54 s on one H200.", "PBEsol single point of the perfect supercell, in our DFT code (144 atoms): 40 s on one H200.", "RPBE relaxation of the bulk, in our DFT code (2 atoms): 9 s on 16 vCPUs (AMD EPYC).", "RPBE single point of the guest in the perfect crystal, in our DFT code (145 atoms): 67 s on one H200.", "RPBE single point of the perfect supercell, in our DFT code (144 atoms): 44 s on one H200.", "r²SCAN single point of the bicrystal with its guests, in our DFT code (288 atoms): 118 s on one H200.", "PBEsol single point of the bicrystal with its guests, in our DFT code (288 atoms): 66 s on one H200.", "PBEsol single points of the grains' perfect crystals, in our DFT code (2 atoms): 13 s on one H200.", "RPBE single point of the bicrystal with its guests, in our DFT code (288 atoms): 60 s on one H200.", "RPBE single points of the grains' perfect crystals, in our DFT code (2 atoms): 12 s on one H200.", "r²SCAN single point of the bicrystal, in our DFT code (286 atoms): 119 s on one H200.", "PBEsol single point of the bicrystal, in our DFT code (286 atoms): 53 s on one H200.", "RPBE single point of the bicrystal, in our DFT code (286 atoms): 68 s on one H200.", "r²SCAN transmission in our DFT code, 2 runs (431 to 432 atoms): 468 to 478 s each on one H200.", "PBEsol transmission in our DFT code, 2 runs (431 to 432 atoms): 419 to 433 s each on one H200.", "LAK transmission in our DFT code, 2 runs (431 to 432 atoms): 505 to 524 s each on one H200.", "r²SCAN relaxation of the boundary with its guests taken out again, in our DFT code (286 atoms): 17 s on one H200."]}